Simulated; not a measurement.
{"formula": "VOF2", "space_group": "P1", "property": "refractive index and optical absorption", "method": {"name": "r²SCAN+U by independent particles, moved to HSE06's gap, without excitons, local fields, phonons or spin–orbit coupling", "program": "dft", "known_error": "We have no test on magnets, and in our tests on 54 other crystals with direct gaps over 1.2 eV, it missed the refractive index measured below the gap by 3% on average."}, "notes": ["In a magnet one shift for all transitions is crude, and those within an ion's own shell, which colour many such crystals, are missing.", "The onsets share the error of HSE06's gap. In our tests on seven magnetic oxides of Ti or V, HSE06's gap was 0.9 to 2.2 eV wider than the measured one.", "Coordinates of k are in the reciprocal axes of the conventional cell.", "The remaining notes are on the crystal's structure and ground state.", "In our tests on five chlorides and bromides, the gap in r²SCAN with a U was up to 1.5 eV too narrow. We have tested no fluoride, whose gap may be several eV too narrow.", "r²SCAN+U can choose the wrong magnetic order, or give one to a crystal that really has none.", "A U can give moments to a compound with one d electron that really has none, as it does the metal SrVO₃, and VO₂, whose ions really pair."], "caution": "The crystal's structure or ground state is in some doubt; see the notes after the results.", "values": {"refractive_index_at_long_wavelengths": 1.85, "electronic_permittivity": 3.43, "refractive_index_at_589_nm": 1.92, "refractive_index_at_589_nm_by_polarisation": {"at 44° from b": 1.68, "at 37° from a": 1.85, "at 46° from b": 2.19}, "birefringence_at_long_wavelengths": 0.457, "birefringence_at_589_nm": 0.515, "abbe_number": 16, "onset_of_direct_absorption_at_1_per_μm_eV": 3.15, "onset_above_band_gap_eV": 0.08, "onset_of_direct_absorption_at_10_per_μm_eV": 3.49, "direct_absorption_at_589_nm_per_μm": 0, "efficiency_of_an_ideal_solar_cell_0.5_μm_thick_by_direct_absorption_percent": 2.9}, "structure": {"cell": {"a": 5.104, "b": 5.108, "c": 13.165, "alpha": 89.69, "beta": 90.08, "gamma": 60.35}, "sites": [["V", "1a", 0, 0, 0], ["V", "1a", 0.0109, 0.9877, 0.4968], ["V", "1a", 0.3495, 0.3177, 0.8323], ["V", "1a", 0.3905, 0.3148, 0.3308], ["V", "1a", 0.6599, 0.6745, 0.6651], ["V", "1a", 0.6929, 0.6449, 0.1662], ["O", "1a", 0.2735, 0.1088, 0.9049], ["O", "1a", 0.4526, 0.5998, 0.7386], ["O", "1a", 0.6053, 0.4337, 0.2363], ["O", "1a", 0.6828, 0.0971, 0.4019], ["O", "1a", 0.7948, 0.9225, 0.0744], ["O", "1a", 0.9398, 0.78, 0.5713], ["F", "1a", 0.0252, 0.6051, 0.2444], ["F", "1a", 0.0438, 0.4088, 0.7301], ["F", "1a", 0.0839, 0.6987, 0.8978], ["F", "1a", 0.0962, 0.2673, 0.4041], ["F", "1a", 0.2866, 0.6814, 0.4054], ["F", "1a", 0.3538, 0.9582, 0.5727], ["F", "1a", 0.3864, 0.7363, 0.0626], ["F", "1a", 0.4192, 0.0178, 0.234], ["F", "1a", 0.6338, 0.0113, 0.742], ["F", "1a", 0.6872, 0.2877, 0.9105], ["F", "1a", 0.7537, 0.3688, 0.5643], ["F", "1a", 0.9773, 0.3338, 0.0768]], "relaxed_in": "r²SCAN+U (U = 1 eV on V)", "starting_structure": "a calculated one from the Materials Project"}, "ground_state": {"method": "r²SCAN+U", "program": "dft", "energy_above_hull_meV_per_atom": 20, "magnetic_order": "ferrimagnetic"}, "notes_on_the_results": {"notes": ["Every transition is moved up by 1.49 eV, which makes the least direct gap 3.07 eV, as in HSE06. That is also its band gap, to within 0.02 eV.", "The transition across r²SCAN+U's least direct gap, at a point near k = (0.13, −0.38, 0.4), is weak: its Kane energy 2|p|²/m is 0.01 eV, as a mean over polarisations. No transition at that point up to 3.0 eV higher has a mean Kane energy of 1 eV.", "Some polarisation reaches 1 per μm at 3.13 eV, and at 3.48 eV all of them do, a spread of 0.35 eV. The first polarisation lies at 39° from a and the last at 39° from c, 82° apart. In between, the strongest absorption falls back to 1.7 per μm, at 3.36 eV.", "Up to 10 eV, the mean ε₂, smoothed by 0.1 eV, has peaks of 2.0 at 3.6 eV, 1.5 at 5.2 eV, 6.0 at 6.3 eV and 4.2 at 7.5 eV.", "Sunlight (AM1.5G) offers 1.5 mA/cm² above the band gap of 3.06 eV, of which a film 500 nm thick on a mirror, with no reflection at its front, absorbs 1.2. With only the radiative loss of a perfect absorber with that gap, a film's efficiency would be 2.9%.", "The remaining notes are on the crystal's structure and ground state.", "The crystal lies 20 meV per atom above another structure of this formula, one from our own calculations in space group Cc."]}, "run_times": {"this_property": ["HSE06 single point with band energies (24 atoms, 24 k-points, bands at 8 k-points, spin-polarised): 2.0 min on 16 vCPUs (Intel Xeon).", "r²SCAN+U single point with independent-particle optics (24 atoms, 160 k-points, 197 bands, k·p interpolation between the k-points, spin-polarised): 2.5 min on 16 vCPUs (AMD EPYC).", "r²SCAN+U single point with independent-particle optics (24 atoms, 160 k-points, 1 k-point for the optics, 64 empty bands, spin-polarised): 3.1 min on 16 vCPUs (AMD EPYC).", "Together these used 2.0 vCPU-hours."]}}